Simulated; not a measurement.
{"formula": "Hf5Fe4Zn", "space_group": "P4/mmm", "property": "orbital make-up of the electronic states", "method": {"name": "r²SCAN, with Löwdin's projections of the states", "program": "our DFT code", "known_error": "In our tests on 61 crystals, our DFT code and VASP agreed within 0.05 eV on a centre and 1 point on a share nine times in ten, but another choice of orbitals often changes a share by 10 to 60% of itself, and typically moves a centre by 0.1 eV, or by 0.3 for an early metal's d and 0.7 for a metal's p."}, "notes": ["Our DFT code projects the states on free atoms' orbitals, made orthogonal by Löwdin's method, and our own script averages over energy, so counts and shares are approximate.", "A shell's centre is the mean energy of the middle 80% of its filled states, over all its element's atoms, and its marks are the means around their 10% and 90% points. Its count includes its share of the bonds, so a formally empty shell has one too.", "In our tests against measurement (in arXiv:1505.05245 and arXiv:2007.11150), r²SCAN put the d states of Zn and Cd 1.6 to 3.2 eV too high.", "Energies are from the Fermi level, and states are counted down to −12 eV, or −17 for Hf 5d and Zn 3d. A shell may have gaps between its marks, so its centre is a mean and needn't be a level. Weight in a distant band can pull a mark far out, and the centre too.", "Densities of states are of both spins, and are converged to about 5%, except beside narrow peaks and in dips. Those at the Fermi level are averaged over about 0.1 eV, so beside a steep edge they take in its tail.", "The rest of the states lies in shells that aren't named, such as most elements' outer s, or in no orbital, as between the atoms. Most metals' empty p shells aren't projected on, so their neighbours' counts and shares take in part of that weight.", "These states are calculated without spin–orbit coupling, which would split Hf 5d.", "The remaining notes are on the crystal's structure and ground state.", "r²SCAN puts the magnetic metals Cr, Fe and Co too low in energy beside many of their compounds, so one that has been made can seem unstable, most of all where that element is among its competing phases.", "r²SCAN can give a metal moments that are too large, or that the real one lacks, and can choose the wrong order."], "values": {"filled_shells": {"Hf 5d": {"electrons_per_atom": 3.2, "centre_eV": -2.25, "lower_mark_eV": -4.3, "upper_mark_eV": -0.7}, "Fe 3d": {"electrons_per_atom": 6.9, "centre_eV": -1.6, "lower_mark_eV": -3.1, "upper_mark_eV": -0.6}, "Zn 3d": {"electrons_per_atom": 9.9, "centre_eV": -7.39, "lower_mark_eV": -7.6, "upper_mark_eV": -7.2}}, "states_at_the_fermi_level_per_eV_per_atom": 0.44, "mean_states_per_eV_per_atom_in_ranges_from_the_fermi_level": {"−1.5 to 0 eV": 1.37, "−0.3 to 0 eV": 0.47, "0 to 0.3 eV": 0.44, "0 to 1.5 eV": 0.59}, "shares_at_the_fermi_level_percent": {"Hf 5d": 46, "Fe 3d": 33, "the rest": 20}, "states_at_the_fermi_level_per_eV_per_atom_of_its_element": {"Hf 5d": 0.41, "Fe 3d": 0.37, "Zn 3d": 0.017}}, "structure": {"cell": {"a": 3.173, "c": 15.88}, "sites": [["Hf", "1a", 0, 0, 0], ["Hf", "2g", 0, 0, 0.1948], ["Hf", "2g", 0, 0, 0.3893], ["Fe", "2h", 0.5, 0.5, 0.098], ["Fe", "2h", 0.5, 0.5, 0.2959], ["Zn", "1d", 0.5, 0.5, 0.5]], "relaxed_in": "r²SCAN", "starting_structure": "a calculated one from the Alexandria database"}, "ground_state": {"method": "r²SCAN", "program": "our DFT code", "energy_above_hull_meV_per_atom": 59, "magnetic_order": "antiferromagnetic"}, "notes_on_the_results": {"notes": ["Within 1.5 eV of the Fermi level the density of states, per eV and atom and averaged over about 0.1 eV, is highest (2.18) at −1.20 eV. It stays above half of that from −2.23 to −0.43 eV, which reaches beyond those 1.5 eV. Within 1.5 eV of the Fermi level it is lowest (0.40) at +0.30 eV."]}, "run_times": {"this_property": ["Our DFT code, r²SCAN single point with density of states (10 atoms, 363 k-points, 2,205-point k-mesh for the density of states, spin-polarised): 2.0 min on 16 vCPUs (AMD EPYC)."]}}